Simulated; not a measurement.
{"formula": "Cs3RbNa2As2", "space_group": "P3m1", "property": "band gap", "method": {"name": "HSE06, without phonons or spin–orbit coupling, but for the values that name the coupling", "program": "dft", "known_error": "In our tests on 27 semiconductors to which it gave under 1 eV, HSE06 missed the measured gap by 0.2 eV on average."}, "caution": "The crystal's structure or ground state is in some doubt; see the notes after the results.", "structure": {"cell": {"a": 5.422, "c": 11.96}, "sites": [["Cs", "1a", 0, 0, 0], ["Cs", "1a", 0, 0, 0.3247], ["Cs", "1b", "1/3", "2/3", 0.5092], ["Rb", "1b", "1/3", "2/3", 0.8273], ["Na", "1c", "2/3", "1/3", 0.1608], ["Na", "1c", "2/3", "1/3", 0.6763], ["As", "1a", 0, 0, 0.6745], ["As", "1b", "1/3", "2/3", 0.1616]], "relaxed_in": "r²SCAN+rVV10", "starting_structure": "a calculated one from the Open Quantum Materials Database"}, "values": {"band_gap_eV": 0.88, "gap_type": "indirect", "valence_top_at": "H", "conduction_bottom_at": "Γ", "least_direct_gap_eV": 0.91, "least_direct_gap_at": "Γ", "band_gap_with_spin_orbit_eV": 0.85}, "ground_state": {"method": "r²SCAN+rVV10", "program": "dft", "energy_above_hull_meV_per_atom": 3, "band_gap_eV": 0.62, "magnetic_order": "none"}, "notes_on_the_results": {"notes": ["The gap with spin–orbit coupling is HSE06's, less the 0.03 eV that the coupling takes from the gap in r²SCAN on this structure.", "The remaining notes are on the crystal's structure and ground state.", "The crystal's strongest bonds, judged by their lengths, formed layers before its relaxation, and now form a three-dimensional network."]}, "run_times": {"this_property": ["HSE06 single point with band energies (8 atoms, 75 k-points, bands at 6 k-points): 72 s on 16 vCPUs (Intel Xeon).", "r²SCAN single point, 2 runs (8 atoms): 9 s (36 k-points) and 11 s (196 k-points) on 4 vCPUs.", "r²SCAN single point with band energies, 2 runs (8 atoms, 72 k-points): 13 s (bands at 69 k-points) and 23 s (bands at 19 k-points) on 4 vCPUs.", "r²SCAN+SOC single point with band energies (8 atoms, 75 k-points, with a search for the band edges over many further k-points): 16 s on 16 vCPUs (AMD EPYC).", "Together these used 27 vCPU-minutes.", "Of these, the runs added for a study of the band edges with spin–orbit coupling (methods run: r²SCAN, r²SCAN+SOC) used 8.0 vCPU-minutes.", "A calculation may also rest on runs that weren't added for it."]}}